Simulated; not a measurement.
{"formula": "MgTiNi14", "space_group": "P4/mmm", "property": "magnetic ground state among collinear orders", "method": {"name": "r²SCAN", "program": "dft", "known_error": "On metals of V to Ni other than oxides and halides in our tests, it told rightly whether a magnet has a net moment or is an antiferromagnet in 82 of 96, made strong magnets' net moments 14% too large on average, and gave moments to 13 of 22 that have no magnetic order. Its competing phases and elements may have used any of our builds. Put on one zero, their energies agreed within 0.13 meV per atom in nine of ten, but about one magnetic run in fifty ended in another state."}, "notes": ["The moments are spins alone, and a site's is that within a sphere whose radius is about 0.4 of its atom's shortest bond.", "A label such as Ni1 counts that element's sites, in the structure's order.", "Moments that are too large can reverse the polarisation's sign, as they do in iron.", "In our tests r²SCAN made most magnetic metals' net moments too large, a few by over half. A weak moment can be several times too large, and even a large one may not be real."], "caution": "Some of these results are doubtful; see the notes after them.", "structure": {"cell": {"a": 4.994, "c": 7.09}, "sites": [["Mg", "1a", 0, 0, 0], ["Ti", "1c", 0.5, 0.5, 0], ["Ni", "1b", 0, 0, 0.5], ["Ni", "1d", 0.5, 0.5, 0.5], ["Ni", "2e", 0, 0.5, 0.5], ["Ni", "2f", 0, 0.5, 0], ["Ni", "8r", 0.2519, 0.2519, 0.2598]], "relaxed_in": "r²SCAN", "starting_structure": "a calculated one from the Alexandria database"}, "values": {"magnetic_order": "ferromagnetic", "kind_of_order_is_decided_in_this_method": true, "net_moment_μB_per_formula_unit": 7.86, "magnetisation_T": 0.52, "site_moments_μB": {"Ti": -0.22, "Ni1": 0.87, "Ni2": 0.99, "Ni3": 0.76, "Ni4": 0.37, "Ni5": 0.61}, "spin_polarisation_at_fermi_level_percent": -75, "list_of_orders": [{"order": "parallel spins", "energy_meV_per_magnetic_atom": 0}, {"order": "spins opposed in all of the Ni5–Ni5 pairs at 3.68 Å (0.6 to 1.0 μB on only 6/7 of the Ni)", "energy_meV_per_magnetic_atom": 12.4}, {"order": "no moments", "energy_meV_per_magnetic_atom": 72}]}, "ground_state": {"method": "r²SCAN", "program": "dft", "energy_above_hull_meV_per_atom": 51}, "notes_on_the_results": {"notes": ["By their coarse meshes of k-points, the list's energies can be several meV off.", "The polarisation is averaged over about 0.1 eV, and is negative since it favours the minority spin.", "This is the lowest state found from 12 collinear starts. The list's distances and energies, per magnetic atom, are from rougher runs with fewer k-points, on the structure relaxed from parallel spins. With the two compared states relaxed and with the full k-points, the best other state lies 11.5 meV per magnetic atom higher. The atoms that count as magnetic here are 6/7 of the Ni."]}}